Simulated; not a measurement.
{"material": "amorphous Y₂O₃", "defect": "interstitial F", "method": "These results are calculated by density functional theory, in the hybrid HSE06 unless a key names another functional. The film is modelled by 6 periodic cells, with no surface, which were chosen from 12 for a low energy and a wide gap. First the learned potential PET-MAD-S 1.6 quenched them from the melt at about 600 K/ps, with springs to keep hot anions from pairing. r²SCAN then aged each by keeping whichever of over 100 local disturbances lowered it, and r²SCAN+rVV10 relaxed it to zero stress. Plain r²SCAN then relaxed its atoms once more. Each site is a random hollow of a cell. The film only relaxes about the defect, and isn't melted or annealed with it, so an impurity that was there during growth may be bonded otherwise. The search can move the defect by a bond or more, and to another place at each charge. Our plane-wave PAW DFT code relaxed each charge at fixed volume and spin, first in r²SCAN (500 eV) from distorted starts and from the neighbouring charges' structures, and then in HSE06 (450 eV) from the best of those, at the k-point (¼, ¼, ¼), with Γ too for the band edges. Spin–orbit coupling and zero-point motion are left out. Charged cells have Kumagai and Oba's correction, and vertical levels that of Gake et al., both in our own code, with the film's dielectric constants from perturbation theory in r²SCAN, at Γ in one to three of its cells.", "known_error": "In our tests, mostly on vacancies, H and main-group guests in oxides and nitrides, a site's thermodynamic level in HSE06 moved by 0.05 eV in VASP at the same structures (root mean square), by 0.2 in a cell four times as large, and by 0.2 with 60% more starts, which moved a mean of six sites by 0.1. Most hardly moved, and a few by 1 eV or more. Those starts moved HSE06's vertical levels by 0.4 eV, and formation energies in both HSE06 and r²SCAN by 0.2, apart from two sites in Si₃N₄. Where we compared them, HSE06's gaps of such cells lay from about 1.5 eV under measured ones (SiO₂ and AlN) to about 1 over (Nb₂O₅), so whether a level near an edge is in a real film's gap isn't settled.", "check_against_measurements": "In HSE06, eleven vertical levels in amorphous oxides were 0.9 eV from measured absorption, photoemission and detrapping energies (root mean square), which misses our bar of 0.6, though an absorption also has the attraction that these leave out. The error in a change was 1.2 eV, against 2.1 for predicting none. HSE06's thermodynamic levels in two silicate glasses failed against redox potentials in melts: under 80% of pairs were in order, and changes were worse than predicting none. A melt compensates each charge and these cells don't, and the errors follow the defect's charge, by about 1 eV for each unit.", "definitions": "A level is the Fermi level at which two relaxed charges are equal in energy, whatever barrier lies between them. A vertical level keeps the atoms of its first charge, and has no attraction between electron and hole. Each method's edges are its own highest filled and lowest empty levels of the same cell with nothing added. They can be tail states, and they and the film's own traps can lie on the miscoordinated atoms that a fast quench leaves. U is the level at which a charge gains an electron less that at which it loses one. It is given only at sites where every carrier is on or beside the defect, so its mean needn't be the difference of the mean levels. A carrier counts as spread if under about half of it lies in a sphere of 15 atoms' volume. So small a cell can't hold a shallow, hydrogen-like state. A state with no unpaired electron is spin-restricted. Each method has its own state of each charge, which is the lowest that it found, except that one with a spread carrier has to be 0.7 eV lower to count, and one with a carrier trapped elsewhere 0.5 eV. Charges that weren't tried can be lower, as the film itself can trap further carriers. A bond is any contact within 0.45 Å of the covalent radii's sum that no third atom bridges at over 80°. Formation energies have the Fermi level at the method's own valence edge, and exchange atoms with F₂ molecules. They leave out what the glass itself gained, where undoing the defect shows a gain. An atom's spin or share is that in its Voronoi cell.", "charges_tried": ["0", "−1"], "site": "3 of 6", "place_angstrom": [10.95, 11.65, 7.0], "the_host_cells_atoms_by_number_of_bonds_in_r2scan": {"O": {"3": 8, "4": 50, "5": 5}, "Y": {"5": 8, "6": 29, "7": 5}}, "structure_before_relaxing_made_from_the_r2scan_host": {"lattice_angstrom": [[11.461, 0.265, 0.094], [0.265, 11.883, 0.125], [0.094, 0.125, 11.383]], "positions_angstrom": {"O1": [6.71, 1.31, 3.44], "O2": [4.58, 6.41, 10.09], "O3": [4.72, 5.18, 1.33], "O4": [3.62, 2.58, 8.12], "O5": [1.41, 2.02, 0.9], "O6": [9.84, 6.15, 3.15], "O7": [6.94, 0.76, 10.71], "O8": [3.59, 11.79, 5.67], "O9": [6.37, 10.37, 5.08], "O10": [2.15, 11.18, 8.25], "O11": [0.48, 10.54, 5.51], "O12": [2.15, 4.86, 11.24], "O13": [4.15, 1.92, 2.2], "O14": [1.6, 4.61, 2.91], "O15": [4.21, 11.12, 2.87], "O16": [2.88, 2.6, 5.21], "O17": [5.67, 2.54, 5.7], "O18": [8.7, 9.06, 3.64], "O19": [7.42, 6.36, 9.62], "O20": [11.04, 9.71, 8.73], "O21": [11.28, 8.02, 6.42], "O22": [7.31, 3.06, 0.83], "O23": [10.63, 5.05, 0.71], "O24": [3.86, 7.91, 2.62], "O25": [1.41, 9.98, 10.68], "O26": [9.98, 2.4, 0.68], "O27": [8.78, 3.75, 6.61], "O28": [8.49, 0.6, 5.7], "O29": [8.32, 6.71, 6.5], "O30": [1.1, 4.23, 8.65], "O31": [-0.27, 1.74, 9.38], "O32": [0.36, 8.18, 3.08], "O33": [2.91, 9.12, 5.62], "O34": [4.68, 5.31, 4.42], "O35": [1.42, 7.47, 0.61], "O36": [7.16, 11.08, 1.8], "O37": [1.02, 0.93, 3.74], "O38": [6.87, 3.22, 9.31], "O39": [7.2, 8.75, 0.53], "O40": [5.21, 5.1, 7.82], "O41": [10.17, 2.69, 3.69], "O42": [10.24, 11.42, 3.48], "O43": [10.7, 6.84, 9.01], "O44": [4.76, 9.11, 8.6], "O45": [5.89, 11.78, 7.91], "O46": [9.0, 0.25, 9.08], "O47": [8.81, 9.64, 6.3], "O48": [10.35, 11.24, 0.39], "O49": [10.15, 7.96, 0.41], "O50": [6.57, 7.58, 3.22], "O51": [7.8, 4.4, 3.88], "O52": [0.31, 1.78, 6.39], "O53": [4.58, 9.03, 11.45], "O54": [4.51, 3.21, 10.85], "O55": [9.44, 4.22, 9.52], "O56": [1.48, 11.01, 1.97], "O57": [2.05, 7.65, 8.48], "O58": [11.37, 4.82, 5.98], "O59": [4.24, 12.1, 10.81], "O60": [2.87, 5.96, 6.44], "O61": [7.75, 5.72, 1.06], "O62": [5.25, 7.91, 6.1], "O63": [7.92, 9.5, 9.15], "Y64": [11.04, 1.03, 2.0], "Y65": [9.46, 8.31, 7.87], "Y66": [5.46, 9.4, 2.04], "Y67": [8.03, 11.24, 3.84], "Y68": [7.23, 8.31, 5.23], "Y69": [8.01, 11.31, 7.62], "Y70": [7.66, 2.53, 5.04], "Y71": [4.81, 10.2, 6.58], "Y72": [10.77, 3.45, 7.81], "Y73": [10.59, 9.27, 4.7], "Y74": [9.08, 3.98, 2.0], "Y75": [9.42, 5.37, 5.15], "Y76": [1.3, 9.39, 7.14], "Y77": [3.5, 6.97, 0.63], "Y78": [10.61, 0.78, 5.13], "Y79": [6.14, 5.49, 2.93], "Y80": [0.55, 7.94, 10.06], "Y81": [7.42, 4.87, 7.98], "Y82": [0.34, 3.37, 10.84], "Y83": [11.73, 9.68, 1.36], "Y84": [3.05, 3.69, 1.46], "Y85": [4.22, 4.07, 6.13], "Y86": [2.85, 0.4, 1.17], "Y87": [11.43, 11.69, 9.73], "Y88": [4.18, 7.09, 7.9], "Y89": [8.35, 10.78, 11.15], "Y90": [3.31, 4.37, 9.44], "Y91": [0.86, 6.01, 7.26], "Y92": [8.53, 7.68, 1.98], "Y93": [6.23, 4.71, 11.03], "Y94": [2.33, 1.22, 7.0], "Y95": [0.31, 6.13, 2.0], "Y96": [6.3, 8.26, 10.08], "Y97": [3.45, 10.3, 9.93], "Y98": [6.14, 1.29, 1.32], "Y99": [5.28, 1.55, 9.31], "Y100": [0.92, 3.1, 4.39], "Y101": [3.65, 7.23, 4.65], "Y102": [4.55, 1.22, 4.29], "Y103": [9.39, 6.13, 10.63], "Y104": [8.68, 2.21, 10.31], "Y105": [2.3, 10.75, 4.1], "F106": [10.95, 11.65, 7.0]}}, "gap_in_hse06_ev": 5.29, "gap_in_r2scan_ev": 4.3, "levels": [{"charges": "0/−1", "above_valence_edge_in_hse06_ev": 1.05, "below_conduction_edge_in_hse06_ev": 4.24, "above_valence_edge_in_r2scan_ev": 0.43, "notes_on_hse06": ["Here the spin changes on the atoms beside the F, and hardly on the F itself."]}], "vertical_levels": [{"from_charge": "0", "to_charge": "−1", "above_valence_edge_in_hse06_ev": 3.14, "below_conduction_edge_in_hse06_ev": 2.15}], "states_in_hse06": [{"charge": "0", "unpaired_electrons": 1, "carriers": "on or beside the defect", "lowest_of_the_charges_tried_at_fermi_levels": "below 1.05 eV", "formation_energy_in_hse06_ev": -2.12, "formation_energy_in_r2scan_ev": -2.48, "bonds_of_the_added_F": "Y at 2.28, Y at 2.33, Y at 2.49 Å", "atoms_with_most_spin": [{"atom": "O46", "spin": 0.59, "from_the_added_atom_angstrom": 2.5, "bonds": "Y at 2.26, Y at 2.27, Y at 2.40, Y at 2.57 Å"}, {"atom": "O7", "spin": 0.38, "from_the_added_atom_angstrom": 4.6, "bonds": "Y at 2.24, Y at 2.28, Y at 2.35, Y at 2.38 Å"}], "unpaired_electrons_tried_in_either_method": [1], "starts": {"HSE06": 1, "r²SCAN": 18}, "largest_force_ev_per_angstrom": 0.024, "relaxed_positions_of_atoms_that_moved_over_0.15_angstrom": {"O28": [8.37, 0.59, 5.6], "O31": [-0.42, 1.74, 9.44], "O46": [8.66, 0.34, 9.34], "Y78": [10.59, 0.72, 5.3], "Y104": [8.7, 2.33, 10.4], "F106": [10.49, 11.96, 7.58]}}, {"charge": "−1", "unpaired_electrons": 0, "lowest_of_the_charges_tried_at_fermi_levels": "above 1.05 eV", "formation_energy_in_hse06_ev": -1.07, "formation_energy_in_r2scan_ev": -2.05, "correction_included_in_hse06_ev": 0.04, "bonds_of_the_added_F": "Y at 2.24, Y at 2.33, Y at 2.37 Å", "unpaired_electrons_tried_in_either_method": [0], "starts": {"HSE06": 1, "r²SCAN": 9}, "largest_force_ev_per_angstrom": 0.019, "relaxed_positions_of_atoms_that_moved_over_0.15_angstrom": {"O10": [2.78, 10.99, 7.99], "O11": [0.57, 10.39, 5.26], "O32": [0.22, 8.13, 2.94], "O46": [8.88, 0.24, 9.19], "O48": [10.27, 11.08, 0.4], "O49": [10.21, 7.8, 0.4], "O52": [0.4, 1.96, 6.3], "Y78": [10.71, 0.67, 5.29], "Y87": [11.26, 11.67, 9.74], "F106": [11.6, 11.83, 7.53]}}]}